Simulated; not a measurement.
{"formula": "TaSbO4", "space_group": "Pc", "property": "orbital make-up of the electronic states", "method": {"name": "r²SCAN, with Löwdin's projections of the states", "program": "our DFT code", "known_error": "In our tests on 61 crystals, our DFT code and VASP agreed within 0.05 eV on a centre and 1 point on a share nine times in ten, but another choice of orbitals often changes a share by 10 to 60% of itself, and typically moves a centre by 0.1 eV, or by 0.3 for an early metal's d and 0.7 for a metal's p."}, "notes": ["Our DFT code projects the states on free atoms' orbitals, made orthogonal by Löwdin's method, and our own script averages over energy, so counts and shares are approximate.", "A shell's centre is the mean energy of the middle 80% of its filled states, over all its element's atoms, and its marks are the means around their 10% and 90% points. Its count includes its share of the bonds, so a formally empty shell has one too.", "What a shell has below the lowest energy that is counted, as in the 2s bands of N, O and F, is left out, so its count can be short.", "Energies are from the valence-band top, and states are counted down to −12 eV, or −17 for Sb 5s. A shell may have gaps between its marks, so its centre is a mean and needn't be a level. Weight in a distant band can pull a mark far out, and the centre too.", "The shares of the highest filled and the lowest empty state are means over any states that are degenerate with them. Those within 0.3 eV can differ, since a flatter band nearby can outweigh that state.", "The rest of the states lies in shells that aren't named, such as most elements' outer s, or in no orbital, as between the atoms. Most metals' empty p shells aren't projected on, so their neighbours' counts and shares take in part of that weight.", "These states are calculated without spin–orbit coupling, which would split Sb 5p and Ta 5d.", "The remaining notes are on the crystal's structure and ground state.", "The gap in r²SCAN is typically 20 to 30% too narrow, by our tests."], "values": {"filled_shells": {"Ta 5d": {"electrons_per_atom": 2.3, "centre_eV": -4.9, "lower_mark_eV": -6.8, "upper_mark_eV": -2.5}, "Sb 5s": {"electrons_per_atom": 1.6, "centre_eV": -6.06, "lower_mark_eV": -9.2, "upper_mark_eV": -0.6}, "Sb 5p": {"electrons_per_atom": 1.4, "centre_eV": -4.55, "lower_mark_eV": -6.4, "upper_mark_eV": -0.9}, "O 2p": {"electrons_per_atom": 4.9, "centre_eV": -3.8, "lower_mark_eV": -6.5, "upper_mark_eV": -1.8}}, "shares_within_0.3_eV_of_the_valence_band_top_percent": {"O 2p": 58, "Sb 5s": 26, "Sb 5p": 11, "Ta 5d": 3, "the rest": 3}, "shares_within_0.3_eV_of_the_conduction_band_bottom_percent": {"Ta 5d": 74, "Sb 5p": 14, "O 2p": 8, "the rest": 4}, "shares_of_the_highest_filled_state_percent": {"O 2p": 60, "Sb 5s": 25, "Sb 5p": 10, "Ta 5d": 3, "the rest": 2}, "shares_of_the_lowest_empty_state_percent": {"Ta 5d": 78, "Sb 5p": 14, "O 2p": 4, "the rest": 3}}, "structure": {"cell": {"a": 5.293, "b": 5.596, "c": 5.6, "beta": 99.09}, "sites": [["Ta", "2a", 0, 0.1634, 0], ["Sb", "2a", 0.4673, 0.3035, 0.5584], ["O", "2a", 0.2261, 0.0996, 0.7226], ["O", "2a", 0.2417, 0.4117, 0.1067], ["O", "2a", 0.7229, 0.3657, 0.8637], ["O", "2a", 0.8423, 0.0967, 0.2799]], "relaxed_in": "r²SCAN", "starting_structure": "a calculated one from the Alexandria database"}, "ground_state": {"method": "r²SCAN", "program": "our DFT code", "energy_above_hull_meV_per_atom": 94, "magnetic_order": "none"}, "notes_on_the_results": {"notes": ["The remaining notes are on the crystal's structure and ground state.", "The crystal lies 94 meV per atom above another structure of this formula, one from the Materials Project in space group Pnna."]}, "run_times": {"this_property": ["Our DFT code, r²SCAN single point with density of states (12 atoms, 5×5×5 k-mesh, 1,100-point k-mesh for the density of states): 56 s on 16 vCPUs (Intel Xeon)."]}}